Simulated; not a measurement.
{"formula": "Hf2ZrN4", "space_group": "Cmcm", "property": "electric field gradients and quadrupole couplings", "method": {"name": "r²SCAN", "program": "dft", "known_error": "In our tests on 74 crystals, 83 quadrupole couplings of various elements lay typically 10% from the measured ones, and within 25% four times in five, though small ones can be far off."}, "notes": ["The gradients are for atoms at rest. Vzz is the tensor's principal value of largest size. A coupling is the size of eQVzz/h, for the isotope's tabulated quadrupole moment Q (Stone, IAEA, INDC(NDS)-0833, 2021). A site's number counts its element's sites in the structure's order.", "Spin–orbit coupling is left out, which can move the gradients at and beside Hf. In our tests it moved some heavy elements' by next to nothing, and Bi's in Bi₂Se₃ by over half."], "caution": "The crystal's structure or ground state is in some doubt; see the notes after the results.", "values": {"sites": {"Hf": {"Vzz_1e21_V_per_m2": 6.62, "asymmetry": 0.26, "isotope": "177Hf", "quadrupole_coupling_size_MHz": 539, "highest_NQR_line_MHz": 115}, "Zr": {"Vzz_1e21_V_per_m2": 15.7, "asymmetry": 0.77, "isotope": "91Zr", "quadrupole_coupling_size_MHz": 66.9, "highest_NQR_line_MHz": 18.4}, "N1": {"Vzz_1e21_V_per_m2": 2.39, "asymmetry": 0.34, "Vzz_axis": "at 90° to its shortest bond (to Hf)", "isotope": "14N", "quadrupole_coupling_size_MHz": 1.18, "highest_NQR_line_MHz": 0.987}, "N2": {"Vzz_1e21_V_per_m2": -1.73, "asymmetry": 0.56, "Vzz_axis": "along c", "isotope": "14N", "quadrupole_coupling_size_MHz": 0.854, "highest_NQR_line_MHz": 0.76}, "N3": {"Vzz_1e21_V_per_m2": -1.72, "asymmetry": 0.15, "Vzz_axis": "towards a neighbouring Hf", "isotope": "14N", "quadrupole_coupling_size_MHz": 0.849, "highest_NQR_line_MHz": 0.669}}}, "structure": {"cell": {"a": 3.105, "b": 10.361, "c": 10.426}, "sites": [["Hf", "8f", 0, 0.3684, 0.0727], ["Zr", "4c", 0, 0.1151, 0.25], ["N", "4a", 0, 0, 0], ["N", "4c", 0, 0.4726, 0.25], ["N", "8f", 0, 0.27, 0.6205]], "relaxed_in": "r²SCAN", "starting_structure": "a calculated one from the Open Quantum Materials Database"}, "ground_state": {"method": "r²SCAN", "program": "dft", "energy_above_hull_meV_per_atom": 0, "magnetic_order": "none"}, "notes_on_the_results": {"notes": ["By Löwdin's projections, N1's p orbital along the axis of Vzz holds 1.38 electrons, and the two across it 1.45 each on average; N2's p orbital along the axis of Vzz holds 1.48 electrons, and the two across it 1.39 each on average; N3's p orbital along the axis of Vzz holds 1.48 electrons, and the two across it 1.40 each on average. These counts move charge from anions to cations, so they compare only between sites with like neighbours, and to about 0.03 electron. So small an imbalance says little about the gradient.", "The remaining notes are on the crystal's structure and ground state.", "In r²SCAN, a gap as narrow as this crystal's is often half the real one, or less."]}, "run_times": {"this_property": ["r²SCAN single point with electric field gradients (14 atoms, 240 k-points): 21 s on 4 vCPUs (Intel Xeon).", "r²SCAN single point (14 atoms, 240 k-points): 16 s on 4 vCPUs (AMD EPYC).", "Together these used 2.5 vCPU-minutes."]}}